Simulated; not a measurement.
{"formula": "BaCuCrS3", "space_group": "P2_1/m", "property": "band gap and magnetic moments under pressure", "method": {"name": "r²SCAN, from cells of slightly less and more volume with the shape and atoms relaxed, at 0 K", "program": "dft", "known_error": "In our tests of r²SCAN on nine mostly stiff crystals without moments, the gap's dE/d ln V was on average 1.0 eV from the measured one and its dE/dP 7 meV per GPa, though a soft crystal's error per GPa can be many times that, and those tests say nothing of a magnet's slopes."}, "notes": ["The remaining notes are on the crystal's structure and ground state.", "r²SCAN can choose the wrong magnetic order, or give one to a crystal that really has none."], "caution": "Some of these results are doubtful; see the notes after them.", "values": {"gap_slope_with_pressure_meV_per_GPa": 13.7, "gap_slope_with_log_volume_eV": -0.83, "least_direct_gap_slope_with_log_volume_eV": -0.83, "log_moment_slope_with_log_volume": 0.31, "hydrostatic_bulk_modulus_GPa": 60.8}, "structure": {"cell": {"a": 7.805, "b": 3.808, "c": 8.749, "beta": 108.74}, "sites": [["Ba", "2e", 0.2183, 0.25, 0.2595], ["Cu", "2e", 0.0811, 0.25, 0.5933], ["Cr", "2e", 0.6715, 0.25, 0.1483], ["S", "2e", 0.1255, 0.25, 0.8657], ["S", "2e", 0.5331, 0.25, 0.8601], ["S", "2e", 0.7617, 0.25, 0.4454]], "relaxed_in": "r²SCAN", "starting_structure": "a calculated one from the Alexandria database"}, "ground_state": {"method": "r²SCAN", "program": "dft", "energy_above_hull_meV_per_atom": 9, "band_gap_eV": 0.7, "magnetic_order": "antiferromagnetic"}, "notes_on_the_results": {"notes": ["With 2% less and more volume (steps of 0.02 in ln V), and the shape and atoms relaxed, in the same magnetic order, the pressure changes by +1.26 and −1.17 GPa, which is a bulk modulus of 60.8 GPa. Each 1% of volume changes a by 0.59%, b by 0.23% and c by 0.16%, and the angles too.", "The r²SCAN gap changes by +15 meV when squeezed and by −19 meV when stretched, so dE/d ln V is −0.83 eV and dE/dP is 13.7 meV per GPa.", "The gap stays direct, so the least direct gap has nearly the same slope.", "The integral of the spin density's size, which is 0.59 μB per atom, changes by −0.60% when squeezed and by +0.64% when stretched, so d ln m/d ln V is 0.31.", "A slope of under 1 eV in the volume is within the method's error, so even its sign is unsure.", "The remaining notes are on the crystal's structure and ground state.", "Without a U, the gap in r²SCAN of a compound with moments on an open d shell can be several times too narrow."]}, "run_times": {"this_property": ["r²SCAN relaxation in a fixed cell, 9 runs (24 atoms, 80 k-points, spin-polarised): from 51 s (2 steps) to 78 s (4 steps) on 16 vCPUs (Intel Xeon), summing to 10 min.", "r²SCAN single point with band energies, 3 runs (24 atoms, 80 k-points, bands at 30 k-points, spin-polarised): 50 to 76 s each on 16 vCPUs, summing to 2.9 min.", "Together these used 3.5 vCPU-hours."]}}